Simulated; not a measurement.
{"formula": "BaPtBiAs", "space_group": "Cmcm", "property": "electric field gradients and quadrupole couplings", "method": {"name": "r²SCAN+rVV10", "program": "dft", "known_error": "In our tests on 74 crystals, 83 quadrupole couplings of various elements lay typically 10% from the measured ones, and within 25% four times in five, though small ones can be far off."}, "notes": ["The gradients are for atoms at rest. Vzz is the tensor's principal value of largest size. A coupling is the size of eQVzz/h, for the isotope's tabulated quadrupole moment Q (Stone, IAEA, INDC(NDS)-0833, 2021, and for Bi arXiv:2503.19488). The gradients are calculated with harder PAW data than usual, which can change the gradients at elements other than Bi by about a tenth.", "Spin–orbit coupling is left out, which can move the gradients at and beside Pt and Bi. In our tests it moved some heavy elements' by next to nothing, and Bi's in Bi₂Se₃ by over half."], "caution": "Some of these results are doubtful; see the notes after them.", "values": {"sites": {"Ba": {"Vzz_1e21_V_per_m2": 4.3, "asymmetry": 0.96, "isotope": "137Ba", "quadrupole_coupling_size_MHz": 24.6, "highest_NQR_line_MHz": 14.0}, "Pt": {"Vzz_1e21_V_per_m2": null}, "Bi": {"Vzz_1e21_V_per_m2": -39.7, "asymmetry": 0.17, "Vzz_axis": "along b", "isotope": "209Bi", "quadrupole_coupling_size_MHz": 405, "highest_NQR_line_MHz": 67.3}, "As": {"Vzz_1e21_V_per_m2": 24.6, "asymmetry": 0.47, "isotope": "75As", "quadrupole_coupling_size_MHz": 185, "highest_NQR_line_MHz": 95.7}}}, "structure": {"cell": {"a": 4.847, "b": 18.137, "c": 4.824}, "sites": [["Ba", "4c", 0, 0.0964, 0.25], ["Pt", "4c", 0, 0.3312, 0.25], ["Bi", "4c", 0, 0.7508, 0.25], ["As", "4c", 0, 0.4664, 0.25]], "relaxed_in": "r²SCAN+rVV10", "starting_structure": "a calculated one, made by putting other elements into a structure from the Materials Project or the Crystallography Open Database and relaxing it with the learned potential PET-OMat"}, "ground_state": {"method": "r²SCAN+rVV10", "program": "dft", "energy_above_hull_meV_per_atom": 39, "magnetic_order": "none"}, "notes_on_the_results": {"notes": ["In 10²¹ V/m², Vzz comes out as −16.4 (asymmetry 0.08) at Pt. That isn't given as a value, since it's what is left of large parts that cancel, on which our codes have disagreed.", "By Löwdin's projections, Bi's p orbital along the axis of Vzz holds 1.19 electrons, and the two across it 1.01 each on average. These counts move charge from anions to cations, so they compare only between sites with like neighbours, and to about 0.03 electron. In our tests an imbalance of under 0.2 electron followed the gradient poorly.", "At Ba and As, a coarser mesh of k-points may change the gradient by up to a quarter, or by 0.04 × 10²¹ V/m² where it is small.", "Where the asymmetry is near 1, Vzz's sign and axis say little."]}, "run_times": {"this_property": ["r²SCAN+rVV10 single point with electric field gradients, 2 runs (8 atoms, 800 eV cutoff): 47 s (896 k-points) and 73 s (1,944 k-points) on 16 vCPUs (AMD EPYC).", "r²SCAN+rVV10 single point (8 atoms, 448 k-points): 13 s on 16 vCPUs (AMD EPYC).", "Together these used 35 vCPU-minutes."]}}